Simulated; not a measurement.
{"formula": "C18H28N2Si2", "space_group": "P-1", "property": "electric field gradients and quadrupole couplings", "method": {"name": "r²SCAN+rVV10", "program": "dft", "known_error": "In our tests on 74 crystals, 83 quadrupole couplings of various elements lay typically 10% from the measured ones, and within 25% four times in five, though small ones can be far off."}, "notes": ["The gradients are for atoms at rest. Vzz is the tensor's principal value of largest size. A coupling is the size of eQVzz/h, for the isotope's tabulated quadrupole moment Q (Stone, IAEA, INDC(NDS)-0833, 2021). A site's number counts its element's sites in the structure's order.", "Our tests had no ²H, and no ¹⁴N in a molecule. Where water or a CH₃, NH₃ or NH₄ group turns, a measured coupling is an average, and can be far smaller.", "The remaining notes are on the crystal's structure and ground state.", "In a crystal of molecules, the gap in r²SCAN+rVV10 was typically 35 to 45% narrower than by G₀W₀ in our tests."], "structure": {"cell": {"a": 6.045, "b": 6.302, "c": 13.579, "alpha": 78.02, "beta": 89.06, "gamma": 63.78}, "sites": [["N", "2i", 0.2523, 0.2033, 0.0468], ["H", "2i", 0.0009, 0.6438, 0.1961], ["H", "2i", 0.0278, 1.0112, 0.3512], ["H", "2i", 0.0828, 0.1955, 0.5892], ["H", "2i", 0.1677, 0.8177, 0.4694], ["H", "2i", 0.1718, 0.2765, 0.3972], ["H", "2i", 0.2873, 0.9213, 0.849], ["H", "2i", 0.3012, 0.5388, 0.1565], ["H", "2i", 0.2672, 0.5247, 0.7171], ["H", "2i", 0.3633, 0.5103, 0.9453], ["H", "2i", 0.2994, 0.4509, 0.5973], ["H", "2i", 0.4445, 0.2209, 0.4658], ["H", "2i", 0.4829, 0.8456, 0.1065], ["H", "2i", 0.407, 0.2178, 0.7081], ["H", "2i", 0.4595, 0.1556, 0.3452], ["Si", "2i", 0.3023, 0.5977, 0.3292], ["C", "2i", 0.0194, 0.3809, 0.0308], ["C", "2i", 0.0845, 0.8278, 0.3967], ["C", "2i", 0.1069, 0.9242, 0.1387], ["C", "2i", 0.1336, 0.8873, 0.8764], ["C", "2i", 0.1669, 0.6726, 0.1947], ["C", "2i", 0.1781, 0.6583, 0.9304], ["C", "2i", 0.2919, -0.0154, 0.0986], ["C", "2i", 0.3483, 0.2846, 0.3902], ["C", "2i", 0.3899, 0.3977, 0.6735]], "relaxed_in": "r²SCAN+rVV10", "starting_structure": "a measured one from the Crystallography Open Database"}, "values": {"sites": {"N": {"Vzz_1e21_V_per_m2": -9.87, "asymmetry": 0.3, "Vzz_axis": "at 59° to its shortest bond (to C)", "isotope": "14N", "quadrupole_coupling_size_MHz": 4.88, "highest_NQR_line_MHz": 4.02}, "H1": {"Vzz_1e21_V_per_m2": 2.79, "asymmetry": 0.06, "isotope": "2H", "quadrupole_coupling_size_MHz": 0.193, "highest_NQR_line_MHz": 0.147}, "H2": {"Vzz_1e21_V_per_m2": 2.86, "asymmetry": 0.03, "isotope": "2H", "quadrupole_coupling_size_MHz": 0.198, "highest_NQR_line_MHz": 0.15}, "H3": {"Vzz_1e21_V_per_m2": 2.87, "asymmetry": 0.03, "isotope": "2H", "quadrupole_coupling_size_MHz": 0.198, "highest_NQR_line_MHz": 0.15}, "H4": {"Vzz_1e21_V_per_m2": 2.87, "asymmetry": 0.03, "isotope": "2H", "quadrupole_coupling_size_MHz": 0.199, "highest_NQR_line_MHz": 0.15}, "H5": {"Vzz_1e21_V_per_m2": 2.87, "asymmetry": 0.03, "isotope": "2H", "quadrupole_coupling_size_MHz": 0.198, "highest_NQR_line_MHz": 0.15}, "H6": {"Vzz_1e21_V_per_m2": 2.85, "asymmetry": 0.06, "isotope": "2H", "quadrupole_coupling_size_MHz": 0.197, "highest_NQR_line_MHz": 0.151}, "H7": {"Vzz_1e21_V_per_m2": 2.76, "asymmetry": 0.06, "isotope": "2H", "quadrupole_coupling_size_MHz": 0.191, "highest_NQR_line_MHz": 0.146}, "H8": {"Vzz_1e21_V_per_m2": 2.83, "asymmetry": 0.03, "isotope": "2H", "quadrupole_coupling_size_MHz": 0.195, "highest_NQR_line_MHz": 0.148}, "H9": {"Vzz_1e21_V_per_m2": 2.9, "asymmetry": 0.02, "isotope": "2H", "quadrupole_coupling_size_MHz": 0.2, "highest_NQR_line_MHz": 0.151}, "H10": {"Vzz_1e21_V_per_m2": 2.87, "asymmetry": 0.03, "isotope": "2H", "quadrupole_coupling_size_MHz": 0.198, "highest_NQR_line_MHz": 0.15}, "H11": {"Vzz_1e21_V_per_m2": 2.86, "asymmetry": 0.03, "isotope": "2H", "quadrupole_coupling_size_MHz": 0.198, "highest_NQR_line_MHz": 0.15}, "H12": {"Vzz_1e21_V_per_m2": 2.78, "asymmetry": 0.08, "isotope": "2H", "quadrupole_coupling_size_MHz": 0.192, "highest_NQR_line_MHz": 0.148}, "H13": {"Vzz_1e21_V_per_m2": 2.88, "asymmetry": 0.03, "isotope": "2H", "quadrupole_coupling_size_MHz": 0.199, "highest_NQR_line_MHz": 0.151}, "H14": {"Vzz_1e21_V_per_m2": 2.87, "asymmetry": 0.03, "isotope": "2H", "quadrupole_coupling_size_MHz": 0.198, "highest_NQR_line_MHz": 0.15}, "Si": {"Vzz_1e21_V_per_m2": 0.85, "asymmetry": 0.5}, "C1": {"Vzz_1e21_V_per_m2": 2.38, "asymmetry": 0.52}, "C2": {"Vzz_1e21_V_per_m2": -1.12, "asymmetry": 0.07}, "C3": {"Vzz_1e21_V_per_m2": 3.01, "asymmetry": 0.33}, "C4": {"Vzz_1e21_V_per_m2": 3.21, "asymmetry": 0.19}, "C5": {"Vzz_1e21_V_per_m2": -1.31, "asymmetry": 0.63}, "C6": {"Vzz_1e21_V_per_m2": 2.99, "asymmetry": 0.06}, "C7": {"Vzz_1e21_V_per_m2": 2.73, "asymmetry": 0.54}, "C8": {"Vzz_1e21_V_per_m2": -1.16, "asymmetry": 0.13}, "C9": {"Vzz_1e21_V_per_m2": -1.22, "asymmetry": 0.01}}}, "ground_state": {"method": "r²SCAN+rVV10", "program": "dft", "energy_above_hull_meV_per_atom": 158, "magnetic_order": "none"}, "notes_on_the_results": {"notes": ["By Löwdin's projections, N's p orbital along the axis of Vzz holds 1.62 electrons, and the two across it 1.14 each on average. These counts move charge from anions to cations, so they compare only between sites with like neighbours, and to about 0.03 electron. In our tests such counts followed large changes of a gradient, but not always those of about 10%.", "The remaining notes are on the crystal's structure and ground state.", "Its volume ends 11% smaller than in the measured structure from which it began. The calculation leaves out thermal and zero-point expansion."]}, "run_times": {"this_property": ["r²SCAN+rVV10 single point with electric field gradients (50 atoms, 96 k-points): 18 s on 16 vCPUs (Intel Xeon).", "r²SCAN+rVV10 single point (50 atoms, 96 k-points): 40 s on 16 vCPUs (Intel Xeon).", "Together these used 15 vCPU-minutes."]}}